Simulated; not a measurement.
{"formula": "NaTl2TiCl6", "space_group": "P-1", "property": "effective masses", "method": {"name": "r²SCAN+U+rVV10 without spin–orbit coupling or phonons, as the bare bands' conductivity masses, averaged over each edge's carriers at 300 K", "program": "The DFT code and BoltzTraP2 26.3.1"}, "notes": ["A carrier's mass is the harmonic mean over directions.", "The distance to the next band is the least at one k-point, among the states within 0.1 eV of the edge.", "The moments are held in their order, which a real crystal may have lost at 300 K. Another order, even of nearly the same energy, can halve or double a heavy mass.", "Values are capped at 50 mₑ. A heavier mass is only rough, and the interpolation's noise can make it far too light.", "These masses can depend strongly on the U, and with the same U two codes differed by a quarter in one of our tests. Real carriers in such a crystal may hop as small polarons, which are left out.", "The remaining notes are on the crystal's structure and ground state.", "In our tests on five chlorides and bromides, the gap in r²SCAN with a U was up to 1.5 eV too narrow.", "r²SCAN+U+rVV10 can choose the wrong magnetic order, or give one to a crystal that really has none.", "A U can give moments to a compound with one d electron that really has none, as it does the metal SrVO₃, and VO₂, whose ions really pair.", "With a U, an order of the d orbitals can distort a crystal far more than it really does."], "caution": "Some of these results are doubtful; see the notes after them.", "structure": {"cell": {"a": 6.991, "b": 7.078, "c": 7.136, "alpha": 119.44, "beta": 118.7, "gamma": 90.02}, "sites": [["Na", "1a", 0, 0, 0], ["Tl", "2i", 0.2526, 0.7423, 0.5003], ["Ti", "1e", 0.5, 0.5, 0], ["Cl", "2i", 0.2027, 0.3076, 0.9848], ["Cl", "2i", 0.269, 0.2826, 0.5263], ["Cl", "2i", 0.3248, 0.7971, 0.0156]], "relaxed_in": "r²SCAN+U+rVV10 (U = 1.4 eV on Ti)", "starting_structure": "a calculated one from the Alexandria database"}, "values": {"electron_mass_mₑ": 6.7, "electron_masses_by_direction_mₑ": {"at 3° from a": 3.1, "at 3° from b": 8.4, "normal to the ab plane": "over 50"}, "electron_density_of_states_mass_mₑ": 6.3, "effective_density_of_conduction_states_at_300_K_per_cm3": 3.9e+20, "distance_to_the_next_conduction_band_of_its_spin_eV": 0.02, "hole_mass_mₑ": 6.9, "hole_masses_by_direction_mₑ": {"at 2° from a": 3.1, "at 2° from b": 9.9, "normal to the ab plane": "over 50"}, "hole_density_of_states_mass_mₑ": 5.5, "effective_density_of_valence_states_at_300_K_per_cm3": 3.2e+20, "distance_to_the_next_valence_band_of_its_spin_eV": 1.41}, "ground_state": {"method": "r²SCAN+U+rVV10", "program": "dft", "energy_above_hull_meV_per_atom": 0, "magnetic_order": "antiferromagnetic", "kind_of_order_is_decided_in_this_method": false}, "notes_on_the_results": {"notes": ["Electrons: 3.06 mₑ at 3° from a, 8.38 at 3° from b and 610 normal to the ab plane, with a harmonic mean of 6.70. Their density-of-states mass, with all bands and valleys, is 6.28 mₑ. At the edge's own wavevector, the next band of its spin lies 0.10 eV higher. Among the states within 0.1 eV of the edge, that vertical distance falls to about 0.02 eV.", "Holes: 3.11 mₑ at 2° from a, 9.95 at 2° from b and 70 normal to the ab plane, with a harmonic mean of 6.87. Their density-of-states mass, with all bands and valleys, is 5.51 mₑ. At the edge's own wavevector, the next band of its spin lies 1.57 eV lower. Among the states within 0.1 eV of the edge, that vertical distance falls to about 1.41 eV.", "The magnetic cell is twice as large as the crystal's primitive cell. That folds the bands, so the next band can be the same one, brought from another wavevector.", "The remaining notes are on the crystal's structure and ground state.", "The crystal's relaxation began in space group R-3 with 10 atoms in the primitive cell, and didn't keep that symmetry.", "The magnetic order is undecided, since the lowest states are too close to rank with confidence.", "The gap depends on the order: in r²SCAN+U+rVV10 and on the same k-points, another state, with a net moment of 1.0 μB per formula unit, has a gap that is 0.07 eV narrower."], "on_the_method": {"known_error": "We have no test on magnets or on bands as narrow as its electrons' and holes', whose masses depend strongly on the functional and the U, and whose real carriers often hop as small polarons."}}, "run_times": {"this_property": ["r²SCAN+U+rVV10 single point with band energies, 4 runs (20 atoms, 90 k-points, spin-polarised): from 56 s (bands at 50 k-points) to 2.9 min (bands at 289 k-points) on 16 vCPUs (Intel Xeon), summing to 9.4 min.", "BoltzTraP2, band interpolation and Boltzmann transport (20 atoms, 6 bands, 299 irreducible k-points): 2 s on 4 vCPUs (Intel Xeon).", "Together these used 2.5 vCPU-hours."]}}